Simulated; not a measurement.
{"material": "amorphous Ta₅₆Hf₂₃Al₁₅Ti₆ oxide", "family": "optical oxide films and glasses", "design": {"base": "Ta", "second": "Al", "second_percent": 15, "third": "Hf", "third_percent": 23, "fourth": "Ti", "fourth_percent": 6}, "nominal_atomic_percent": {"Al": 4.68, "Hf": 7.18, "O": 68.8, "Ta": 17.47, "Ti": 1.87}, "method": "One cell of this glass, which learned potentials quenched from the melt and DFT then relaxed. One cell's values scatter about the glass's. Springs kept the hot anions from pairing. So fast a quench leaves more disorder than a real glass has, and the composition may really crystallise or unmix. VASP then calculated the cells in r²SCAN+rVV10 at one k-point, without spin. A cell counts as relaxed if no force is over 0.15 eV/Å. A learned potential proposes how the ions follow a strain or a field, and directions in which it slides are pinned. That can leave one cell's modulus a fifth too high. The moduli are Voigt's averages, an upper bound. Neighbours are counted within 1.32 times the cation's usual distance to its three nearest anions, and their means are over the cations. The mean bond length averages each kind of bond's median. The formation energy is from the elements' crystals and molecules, whose runs had their own cutoff and k-meshes, with no correction. The electrons' responses are plain r²SCAN's. The spectrum is of independent electrons on a finer mesh, with the empty bands raised by HSE06's shift. Tauc's line is fitted where α is 30,000 to 200,000 per cm, and no gap is given where it ends well below the cells' lowest transitions. The index is at 633 nm, from ε∞ in a finite field, with that spectrum's dispersion.", "check_against_measurements": {"summary": "Against measurements on dense films and bulk glasses of oxides and oxynitrides, this method's mean error, and its root-mean-square error in a change, were: density 1% low and 5% (45 cases); Young's modulus 18% low and 21% (29 cases); index 1% high and 3% (34 cases); dielectric constant κ 3% low and 37% (76 cases); Tauc gap 13% low and 23% (31 cases, and 1 with no value). Over amorphous materials of all sorts, they were 1% high and 2% for 50 bond lengths, and 1% high and 13% for 53 coordination numbers. No formation energy or thermal conductivity was compared.", "properties": {"density": {"bar": "met", "least_change_taken_as_resolved": "12%"}, "Young's modulus": {"bar": "missed, with an error in a change of 21% (23% among films), against a bar of 11% and 64% for predicting no change", "least_change_taken_as_resolved": "26%"}, "refractive index": {"bar": "missed, with an error in a change of 4.1% among films, against a bar of 3.5% and 19% for predicting no change", "least_change_taken_as_resolved": "7%"}, "dielectric constant κ": {"bar": "missed, with an error in a change of 37% (45% among films), against a bar of 15% and 90% for predicting no change", "least_change_taken_as_resolved": "57%"}, "Tauc gap": {"bar": "missed, with an error in a change of 23%, against a bar of 9% and 39% for predicting no change", "least_change_taken_as_resolved": "26%"}, "mean bond length": {"bar": "missed, with an error in a change of 2.7% among films, against a bar of 2% and 22% for predicting no change", "least_change_taken_as_resolved": "4%"}, "mean coordination number": {"bar": "missed, with an error in a change of 13% (15% among films), against a bar of 10% and 69% for predicting no change", "least_change_taken_as_resolved": "17%"}}}, "atoms_in_the_cell": {"Al": 4, "Hf": 8, "O": 69, "Ta": 18, "Ti": 1}, "density_g_per_cm3": 7.737, "youngs_modulus_gpa": 135.56, "mean_coordination": 5.968, "mean_bond_length_angstrom": 2.006, "formation_energy_ev_per_atom": -3.223, "bulk_modulus_gpa": 106.038, "shear_modulus_gpa": 52.668, "failures": [], "structure_from_the_learned_potential": {"cubic_cell_side_angstrom": 11.187, "positions_angstrom": {"Al": [[10.058, 6.837, 10.756], [3.383, 3.095, 1.763], [6.39, 9.835, 11.107], [10.266, 1.438, 3.794]], "Hf": [[4.128, 9.825, 2.471], [7.78, 8.625, 8.762], [10.822, 9.347, 8.159], [6.537, 4.42, 1.937], [1.432, 4.494, 3.745], [7.419, 1.298, 9.66], [8.912, 8.837, 5.638], [4.703, 7.238, 10.819]], "O": [[5.746, 11.074, 2.696], [7.465, 5.738, 8.038], [3.626, 1.249, 1.575], [1.802, 2.192, 7.507], [2.706, 6.381, 4.207], [6.083, 0.599, 0.024], [8.08, 7.095, 4.697], [3.926, 11.129, 7.861], [10.123, 3.38, 7.244], [8.49, 10.658, 5.0], [4.243, 1.795, 5.926], [10.808, 3.157, 3.765], [5.557, 5.439, 9.884], [0.905, 4.662, 8.443], [3.445, 11.033, 4.167], [3.064, 7.127, 1.248], [9.551, 8.122, 9.567], [10.515, 10.112, 0.655], [3.636, 2.084, 9.597], [7.15, 2.5, 1.941], [7.676, 9.667, 1.147], [7.56, 4.842, 0.265], [1.61, 0.367, 10.255], [0.723, 5.194, 2.021], [9.287, 0.491, 2.683], [0.55, 0.515, 4.023], [6.488, 8.069, 10.247], [9.28, 1.972, 5.224], [9.569, 7.041, 1.273], [5.499, 6.271, 1.361], [3.154, 4.814, 2.336], [5.884, 4.446, 6.188], [7.564, 1.188, 7.623], [10.726, 8.598, 6.27], [2.507, 3.73, 0.182], [3.301, 5.734, 10.332], [9.489, 5.38, 9.801], [0.721, 4.437, 5.754], [3.672, 4.226, 8.171], [3.765, 8.377, 9.374], [10.531, 5.674, 4.16], [2.125, 2.685, 3.041], [3.479, 9.154, 6.21], [7.147, 10.388, 9.534], [0.562, 6.389, 10.839], [6.609, 2.212, 4.921], [0.97, 7.921, 8.717], [8.545, 3.104, 9.263], [4.891, 9.199, 0.697], [4.835, 2.842, 3.113], [8.895, 9.782, 7.53], [9.53, 8.659, 3.404], [4.943, 3.418, 0.717], [7.432, 7.918, 6.893], [11.085, 2.561, 10.142], [6.017, 10.845, 5.771], [5.297, 6.875, 5.835], [10.546, 11.052, 9.162], [2.244, 10.155, 2.05], [3.142, 4.062, 5.375], [8.953, 1.074, 10.905], [4.417, 8.176, 3.583], [5.428, 5.186, 3.675], [6.123, 3.059, 9.594], [0.551, 1.172, 1.365], [8.397, 4.757, 5.615], [8.124, 5.201, 2.836], [2.72, 6.841, 6.982], [1.565, 10.239, 7.872]], "Ta": [[10.014, 3.897, 5.412], [2.552, 8.512, 8.013], [7.626, 0.937, 5.811], [4.224, 11.075, 5.909], [9.257, 9.971, 1.998], [1.916, 5.629, 0.617], [5.644, 1.419, 1.694], [2.502, 0.861, 8.739], [7.343, 4.621, 9.642], [2.152, 4.01, 7.137], [9.282, 6.587, 3.121], [4.204, 6.383, 2.812], [4.182, 3.917, 10.065], [10.428, 3.869, 9.04], [4.966, 3.322, 4.998], [1.795, 0.717, 2.645], [7.024, 6.052, 6.191], [10.814, 0.662, 10.818]], "Ti": [[3.637, 7.395, 5.518]]}}, "structure_relaxed_by_dft": {"cubic_cell_side_angstrom": 10.846, "positions_angstrom": {"Al": [[9.881, 6.932, 9.976], [3.447, 2.897, 1.818], [6.197, 9.604, 10.591], [9.837, 1.227, 3.328]], "Hf": [[4.084, 9.82, 2.286], [7.067, 8.638, 7.937], [10.049, 9.603, 8.406], [6.625, 4.613, 1.758], [1.457, 4.356, 3.805], [7.558, 1.395, 9.395], [9.123, 8.429, 5.246], [4.338, 7.096, 10.253]], "O": [[5.854, 10.755, 2.757], [7.098, 5.46, 7.327], [3.82, 1.079, 1.634], [1.44, 1.89, 7.861], [2.57, 6.284, 4.021], [6.157, 0.647, 0.094], [8.271, 6.767, 4.217], [3.872, 10.598, 7.922], [9.72, 3.612, 7.038], [8.042, 9.899, 4.57], [3.481, 1.711, 6.217], [10.291, 2.966, 3.421], [5.346, 5.394, 9.383], [1.096, 4.526, 7.926], [3.364, 0.016, 4.224], [2.806, 6.889, 1.094], [8.742, 8.159, 9.051], [10.094, 9.844, 0.026], [3.737, 1.838, 9.56], [7.17, 2.707, 2.209], [7.419, 9.025, 0.904], [7.406, 5.168, 0.036], [1.461, 0.365, 10.383], [0.594, 5.38, 2.138], [9.004, 10.801, 2.428], [0.309, 0.338, 4.273], [5.919, 8.056, 9.448], [8.766, 1.636, 4.873], [9.668, 7.235, 0.926], [5.24, 6.189, 1.1], [3.089, 4.657, 2.309], [5.756, 4.101, 5.739], [7.512, 1.406, 7.354], [10.706, 8.412, 6.588], [2.499, 3.43, 0.304], [3.075, 5.431, 9.917], [9.12, 5.622, 8.99], [0.807, 3.31, 5.469], [3.707, 3.841, 7.873], [3.086, 8.0, 8.935], [10.496, 5.328, 4.436], [2.144, 2.514, 3.059], [3.087, 8.991, 6.08], [7.03, 10.273, 9.118], [0.296, 5.468, 10.314], [5.718, 1.144, 5.265], [0.367, 7.796, 9.089], [8.506, 3.244, 9.142], [4.642, 9.05, 0.522], [4.79, 2.792, 3.204], [8.592, 9.867, 6.957], [9.905, 8.257, 3.212], [5.019, 3.349, 0.799], [7.573, 7.581, 6.279], [0.05, 2.809, 10.12], [5.938, 9.847, 6.44], [5.059, 6.73, 5.749], [9.66, 0.633, 8.973], [2.084, 9.888, 2.161], [3.107, 4.03, 5.195], [8.664, 1.533, 0.278], [4.232, 8.111, 3.418], [5.718, 5.573, 3.454], [6.092, 3.042, 9.238], [0.286, 1.13, 1.815], [7.988, 4.4, 4.93], [8.497, 5.093, 2.287], [2.236, 6.637, 6.64], [1.269, 10.029, 8.002]], "Ta": [[9.586, 3.523, 5.154], [1.675, 8.117, 7.731], [7.485, 0.419, 5.799], [4.21, 10.645, 6.082], [9.132, 9.197, 1.518], [1.832, 5.234, 0.558], [5.835, 1.467, 1.762], [2.43, 0.669, 8.87], [7.193, 4.716, 9.086], [2.145, 3.372, 6.882], [9.738, 6.274, 2.821], [4.097, 6.365, 2.639], [4.209, 3.712, 9.71], [10.292, 4.085, 8.848], [4.678, 2.856, 5.062], [1.732, 0.589, 3.151], [6.831, 5.885, 5.465], [10.436, 1.082, 10.844]], "Ti": [[3.39, 7.26, 5.4]]}}, "run_times": ["melt and quench on the learned potential PET-MAD-S 1.6 (with VASP's single points, to correct its pressure), 6 runs (99 to 100 atoms): 6,434 to 9,518 s each on 4 vCPUs (AMD EPYC).", "r²SCAN+rVV10 relaxation in VASP, 6 runs (99 to 100 atoms): 427 to 2,940 s each on 16 vCPUs (AMD EPYC, Intel Xeon).", "r²SCAN response to a field in VASP, 4 runs (99 to 100 atoms): 1,026 to 2,840 s each on 16 vCPUs (AMD EPYC).", "r²SCAN+rVV10 force constants in VASP, 4 runs (99 to 100 atoms): 469 to 1,152 s each on 16 vCPUs (AMD EPYC, Intel Xeon).", "r²SCAN+rVV10 elastic constants in VASP, 6 runs (99 to 100 atoms): 735 to 1,400 s each on 16 vCPUs (AMD EPYC, Intel Xeon).", "HSE06 levels in VASP, 4 runs (99 to 100 atoms): 281 to 456 s each on 16 vCPUs (AMD EPYC, Intel Xeon).", "r²SCAN optical spectrum in VASP, 4 runs (99 to 100 atoms): 683 to 1,558 s each on 16 vCPUs (AMD EPYC, Intel Xeon)."]}